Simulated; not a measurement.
{"formula": "GaAl2N3", "space_group": "Cc", "property": "dielectric response", "method": {"name": "r²SCAN perturbation theory, at 0 K", "program": "dft", "known_error": "In our tests against measurements, in r²SCAN, electronic permittivities of main-group and closed-shell compounds were typically 4% too high (65 crystals), and static ones under 20 were 4% off (85, mostly measured at room temperature)."}, "notes": ["The indices and the reflectance, at normal incidence, hold well below the gap and above the vibrations, and the polarisability is by Clausius and Mossotti's relation. A single permittivity is a mean over directions, and the single index and the reflectance follow from the mean electronic permittivity. The principal indices are listed lowest first, and the birefringence is their spread.", "Tensors have x along a and y in the plane of a and b, and a Born tensor is that of the atom at its site's listed position, with a row for each direction of the field. An element's sites are numbered in the structure's order.", "The listed frequencies are harmonic, at Γ and transverse, with each degenerate set given once. Stability away from Γ wasn't calculated.", "The static permittivity is for a cell that keeps its shape, so it leaves out any part from a piezoelectric strain.", "The remaining notes are on the crystal's structure and ground state.", "The gap in r²SCAN is typically 20 to 30% too narrow, by our tests."], "caution": "Some of these results are doubtful; see the notes after them.", "values": {"static_permittivity": 8.56, "electronic_permittivity": 4.61, "ionic_permittivity": 3.95, "refractive_index": 2.15, "principal_refractive_indices": [2.146, 2.148, 2.148], "birefringence": 0.002, "reflectance_below_the_gap": 0.133, "electronic_polarisability_Å3_per_formula_unit": 8.4, "static_permittivity_tensor": [[8.57, 0, 0], [0, 8.57, 0], [0, 0, 8.55]], "electronic_permittivity_tensor": [[4.61, 0, 0], [0, 4.61, 0], [0, 0, 4.61]], "born_charges_e": [{"site": "Ga", "mean": 2.57, "tensor": [[2.57, 0.02, -0.03], [0.02, 2.56, 0.1], [-0.04, -0.11, 2.59]]}, {"site": "Al1", "mean": 2.57, "tensor": [[2.59, -0.14, -0.04], [0.19, 2.57, 0.11], [-0.04, -0.12, 2.56]]}, {"site": "Al2", "mean": 2.57, "tensor": [[2.56, 0.17, 0.07], [-0.16, 2.59, 0], [0.09, 0, 2.56]]}, {"site": "N1", "mean": -2.58, "tensor": [[-2.57, -0.01, 0], [-0.01, -2.55, 0], [0, -0.01, -2.62]]}, {"site": "N2", "mean": -2.57, "tensor": [[-2.56, -0.04, 0.03], [0, -2.59, 0.04], [0.04, 0.01, -2.54]]}, {"site": "N3", "mean": -2.57, "tensor": [[-2.59, -0.03, -0.03], [0.01, -2.58, 0.02], [-0.04, 0.01, -2.54]]}], "infrared_active_frequencies_cm-1": [175, 180, 220, 241, 275, 295, 306, 339, 377, 378, 443, 462, 472, 480, 538, 589, 603, 611, 619, 627, 643, 659, 661, 664, 668, 670, 691, 691, 720, 723, 726, 728, 732], "permittivity_that_each_adds": [0.0, 0.0, 0.0, 0.04, 0.04, 0.03, 0.04, 0.0, 0.04, 0.0, 0.03, 0.01, 0.01, 0.0, 0.01, 0.56, 0.05, 0.63, 0.06, 0.91, 0.04, 0.18, 0.38, 0.02, 0.27, 0.41, 0.01, 0.0, 0.02, 0.01, 0.02, 0.1, 0.02], "other_optical_frequencies_cm-1": [], "highest_polar_longitudinal_frequency_cm-1": 866}, "measured": ["Measured on Al2GaN3 (alloy, P63mc): refractive index 2.211 (film, along c, prism coupling at 632.8 nm).", "Measured on Al2GaN3 (alloy, P63mc): refractive index 2.174 (film, in the basal plane, prism coupling at 632.8 nm)."], "structure": {"cell": {"a": 5.403, "b": 9.359, "c": 5.404, "beta": 109.48}, "sites": [["Ga", "4a", 0, 0.0844, 0], ["Al", "4a", 0, 0.2512, 0.4998], ["Al", "4a", 0.4993, 0.0831, 0.4998], ["N", "4a", 0.3692, 0.4123, 0.118], ["N", "4a", 0.3716, 0.245, 0.6281], ["N", "4a", 0.3837, 0.083, 0.1286]], "relaxed_in": "r²SCAN", "starting_structure": "a calculated one from the Alexandria database"}, "ground_state": {"method": "r²SCAN", "program": "dft", "energy_above_hull_meV_per_atom": 18, "magnetic_order": "none"}, "notes_on_the_results": {"notes": ["The k-mesh may be coarse for the vibrations. It wasn't refined further, since a small error in their forces would change the static permittivity by under 4%.", "Of the 3.95 that the ions add to the mean permittivity, 0.91 comes from the vibration at 627 cm⁻¹ (kinetic energy 71% N and 27% Al), 0.63 from that at 611 cm⁻¹ (77% N and 20% Al) and 0.56 from that at 589 cm⁻¹ (85% N). The polar vibrations' mean frequency, weighted by what each adds and taken over inverse squares, is 605 cm⁻¹. That leaves out those under 295 cm⁻¹, which together add only 0.08.", "The lowest optical vibration's kinetic energy is 74% Ga, 13% Al and 13% N, and the highest one's 92% N.", "The remaining notes are on the crystal's structure and ground state.", "Another structure of this formula, one from the Materials Project in space group Cm, lies 12 meV per atom below the crystal."]}, "run_times": {"this_property": ["r²SCAN DFPT Γ-point phonons, permittivity and Born charges with their ground state (12 atoms, 80 k-points, further k-points of its own for the field's response): 26 s on 16 vCPUs (AMD EPYC)."]}}